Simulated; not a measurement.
{"formula": "TaMn4Ir", "space_group": "F-43m", "property": "optical response and colour of a metal", "method": {"name": "r²SCAN", "program": "dft", "known_error": "In our tests on 21 metals, its reflectance near 633 nm missed the measured one by 4 percentage points in the median, but by 19 to 28 in copper, TiN and AuAl₂, and in an earlier test by 38 in VN."}, "notes": ["The spectrum is that of independent particles, without local fields or spin–orbit coupling. The free electrons' damping isn't calculated, but taken as 0.1 eV. The transitions between bands are smeared by 0.1 eV, and their lifetimes, which would smooth peaks and dips, are left out.", "A reflectance is a flat surface's at normal incidence, and the colour is that of its mirror reflection in daylight. They and ε are means over polarisations. The film is free-standing and has that mean ε, and the sunlight is AM1.5G. The sphere is far smaller than the wavelength, and a value for a range is a mean over photon energy.", "These are the figures of the magnetic order that is given, and can change much with that order. The plasma energy and colour can be far off if the moments are false. Its magnetic order, with its orbitals, has less symmetry than the structure, and so adds to any difference between polarisations. Domains, or warmth, would average that part out.", "The lowest plasmon is taken as the first energy at which ε₁ rises through zero with an ε₂ under 2, or under 5 if that zero is sharp. The strongest peak of energy loss can lie far higher. Over 8 eV ε₁ often grazes zero, so the plasmon can be many eV wide, and another zero could have counted. Its energy hasn't been tested against measurement.", "The remaining notes are on the crystal's structure and ground state.", "r²SCAN can give a metal moments that are too large, or that the real one lacks, and can choose the wrong order."], "caution": "The crystal's structure or ground state is in some doubt; see the notes after the results.", "values": {"unscreened_plasma_energy_of_free_electrons_eV": 2.07, "polarisation_of_plasmon_and_onset": "in the direction in which the crystal conducts best", "lowest_plasmon_eV": 17.18, "interband_onset_eV": null, "reflectance_percent": {"450 nm": 55, "550 nm": 60, "633 nm": 63, "650 nm": 63}, "permittivity_at_633_nm": {"ε1": 1.5, "ε2": 38}, "interband_ε2": {"0.5 eV": 61, "0.75 eV": 35, "1 eV": 39, "1.25 eV": 44, "1.5 eV": 41, "2 eV": 36, "3 eV": 20, "5 eV": 12}, "colour_CIELAB": {"L*": 82, "a*": 1, "b*": 4, "C*": 4}, "sunlight_absorbed_by_an_opaque_piece_percent": 40, "daylight_through_a_10_nm_film_percent": 14, "width_of_hyperbolic_range_eV": null, "absorption_of_a_small_sphere_in_water_um2_per_um3": {"400 to 700 nm": 10, "700 to 1350 nm": 2.7}, "mean_interband_ε2_from_800_to_2500_nm": 42}, "structure": {"cell": {"a": 6.879}, "sites": [["Ta", "4a", 0, 0, 0], ["Mn", "16e", 0.6234, 0.6234, 0.6234], ["Ir", "4c", 0.25, 0.25, 0.25]], "relaxed_in": "r²SCAN", "starting_structure": "a calculated one from the Alexandria database"}, "ground_state": {"method": "r²SCAN", "program": "dft", "energy_above_hull_meV_per_atom": 174, "magnetic_order": "antiferromagnetic"}, "notes_on_the_results": {"notes": ["The free electrons' plasma energy is 2.07 eV (2.2 at 6° from a, 2.2 at 6° from b and 1.7 along c). The plasmon is given for light polarised in the direction in which the crystal conducts best. That polarisation's ε₁ first rises through zero at 0.28 eV, but with an ε₂ of 93 that is too damped to count as a plasmon. The lowest zero that is sharp, or has little loss, is the plasmon at 17.18 eV.", "Up to 8 eV, the mean ε₂ of the transitions between bands has a local peak of 45 at 1.2 eV. For light polarised in the direction in which the crystal conducts best, the ε₂ of the transitions between bands is already over 1 at 0.3 eV, the lowest energy that is looked at, so no onset is given. A clear window, in which it stays under 1 just above the plasmon, is looked for only where the plasmon lies under 5 eV.", "At 633 nm, by axis, ε is −0.48 + 39i along a, −0.48 + 39i along b and 5.4 + 35i along c. Depending on the polarisation, the reflectance runs from 60 to 64%, a contrast of 4 points.", "The absorption of a small sphere of it in water has no strong, clear peak between 0.5 and 5 eV, but rises to 46 μm² per μm³ by 5 eV. The sphere's plasmon needs ε₁ near −3.5 and a small ε₂.", "From 1.95 eV to 2.98 eV, ε₁ is negative for one polarisation and positive for another, and that is the widest of several such stretches. But to count as hyperbolic it has to be larger in size than ε₂ in both, and no such range is 0.05 eV wide. Within that stretch it comes nearest at 2.28 eV, where ε is −3.8 + 27i along a and 3.4 + 28i along c.", "The order of its spins splits polarisations that the structure makes alike, so its contrast between polarisations and any hyperbolic range may owe something to that order, and aren't given as values.", "The remaining notes are on the crystal's structure and ground state.", "In its magnetic order, a distortion strains the crystal by up to 1.1% and shifts atoms by up to 0.05 Å, which is averaged out in the structure that is given."]}, "run_times": {"this_property": ["r²SCAN single point with independent-particle optics (12 atoms, 490 k-points, 245-point k-mesh for the optics, 202 bands, k·p interpolation between the k-points, spin-polarised): 1.8 min on 16 vCPUs (AMD EPYC)."]}}